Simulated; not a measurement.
{"formula": "CaSnO3", "space_group": "R-3", "property": "point defect", "of": {"defect": "Sb on Sn's site"}, "method": {"name": "r²SCAN supercell at one k-point, searched from several starting structures in PBEsol, relaxed in VASP, given its energies by single points in our DFT code, corrected for its size, and set against HSE06's band edges", "program": "VASP 6.6.1 for the supercells' structures, with our DFT code for their energies, our DFT code for the band edges and the permittivity, and pydefect 0.10.1 for the correction", "known_error": "Twenty donors' levels were 0.15 eV from measured ones on average, but the seven deeper than 0.1 eV were 0.4 off and the worst 1.4; formation energies were 0.5 eV off for Schottky and Frenkel pairs, nearly all in halides, and a like calculation of neutral oxygen vacancies was 0.8 eV off. All those tests but the oxygen vacancies' had VASP's energies for the supercells, and not our DFT code's. The cells weren't relaxed again in our DFT code, which would usually change the energies only slightly."}, "notes": ["Charges from +1 to −1 were calculated, in a supercell of 60 atoms whose images lie 9.8 Å apart. There, at one mean-value k-point, away from Γ, VASP relaxed nine defect structures with PBEsol, and then, with r²SCAN, the best at each charge that the defect held. A relaxation stops, often at its first step in the second functional, once it is predicted to gain under 4 meV more in the first or 8 meV in the second, and that gain is counted. One that runs out of steps may have up to 50 meV left. The size correction (after Kumagai and Oba) uses a static permittivity of 10.1.", "The remaining notes are on the crystal's structure and ground state.", "A real form can lie above another if it is made at high pressure or temperature. DFT can also misrank two forms, as r²SCAN puts rutile above anatase, and hcp Co above bcc.", "The gap in r²SCAN is typically 20 to 30% too narrow, by our tests."], "caution": "Some of these results are doubtful; see the notes after them.", "structure": {"cell": {"a": 5.502, "c": 15.3}, "sites": [["Ca", "6c", 0, 0, 0.1376], ["Sn", "6c", 0, 0, 0.3456], ["O", "18f", 0.0195, 0.3885, 0.924]], "relaxed_in": "r²SCAN", "starting_structure": "a measured one from the Crystallography Open Database"}, "values": {"host_band_gap_eV": 4.79, "stable_charges": null, "transition_levels": [{"charges": "+1/0", "above_valence_band_eV": null, "below_conduction_band_eV": null}, {"charges": "0/-1", "above_valence_band_eV": null, "below_conduction_band_eV": null}], "formation_energy_with_fermi_level_at_valence_band_top_eV": {"+1": -3.04, "0": null, "-1": 5.61}, "formation_energy_with_fermi_level_in_mid_gap_eV": -0.64, "growth_for_these_energies": {"favours_the_defect": "most", "chemical_potentials_from_elements_at_0_K_eV": {"Sb": 0.0, "Sn": -0.71}, "in_equilibrium_with": ["elemental Sb", "solid Ca₂SnO₄ from the Materials Project", "solid Ca₂Sb₂O₇ from the Materials Project"]}, "unpaired_electrons": {"+1": 0, "0": 1, "-1": 0}}, "ground_state": {"method": "r²SCAN", "program": "our DFT code", "energy_above_hull_meV_per_atom": 13, "magnetic_order": "none"}, "notes_on_the_results": {"notes": ["Aligned by the mean electrostatic potential, HSE06's valence-band top lies 0.77 eV below r²SCAN's, and its conduction-band bottom 0.23 eV above r²SCAN's, whose gap is 3.80 eV with the supercell's settings. These values leave out spin–orbit coupling, which hardly changes the ground state's gap. Unless it is said below, a deep level stays put while those edges move, so its depth changes by that edge's shift.", "The formation energies and levels are from single points in our DFT code with r²SCAN, at the same k-point, on the structures that VASP relaxed: the perfect cell's and the defect's at charges of +1, 0 and −1, and also as the trapped electron distorts it. The elements' energies are our DFT code's too, as the chemical potentials are. The structures, the spins, the orbitals that decide which states count and the relaxation that follows a capture are VASP's. So are r²SCAN's own gap and band edges above.", "The charges' crossing (+1/−1) lies 4.32 eV above the valence-band top.", "At a charge of +1, it has 6 O at 1.99 to 2.04 Å, where Sn had 6 O at 2.06 to 2.12 Å. At a charge of −1, it has 6 O at 2.23 to 2.32 Å, where Sn had 6 O at 2.06 to 2.12 Å. At a charge of 0 the defect has the localised electron. 31% of its orbital is on one Sb, with 58% in all on six O nearby. The Sb's 6 bonds to O, of 1.99 to 2.04 Å, lengthen by between 0.10 and 0.14 Å.", "The following capture's numbers are only for information, and aren't settled, since the energy of one of its two charges isn't. At a charge of 0 the defect can capture a hole from the valence-band top, which frees 3.95 eV. The atoms then move, by 2.0 amu^½ Å in mass-weighted distance, and give 1.44 eV to phonons, so the emission peaks at 2.51 eV. Of that relaxation, 0.37 eV is the correction for the cell's size, mostly for the ions' polarisation beyond it. The motion and its forces are only those within the cell. By the forces that set off that motion, the phonons' mean energy is 62 meV, and so the Huang–Rhys factor is 23. That makes the band 0.70 eV wide at half its height in the cold, and 0.77 eV at 300 K. The two states' parabolas cross 1.1 eV up, which is the classical barrier to capture without light. Any error in HSE06's gap passes into these energies.", "At a charge of 0 the electron is loosely trapped. In our tests such ones came out up to 1.1 eV deeper than in HSE06, so that charge's energy and levels aren't settled.", "These numbers aren't settled, and are only for information. The charges that came out stable are +1, 0 and −1. With the Fermi level at the valence-band top, the formation energy came out at 0.91 eV at a charge of 0. A localised carrier's energy is from an orbital of the distorted cell without it, and moves with its band edge from r²SCAN to HSE06. Counted from the valence-band top, the runs put the level (+1/0) at 3.95 eV and the level (0/−1) at 4.70 eV.", "O₂ is taken as no richer than at 1000 K and 1 bar, and all else is at 0 K. With the Fermi level less than 3.04 eV above the valence-band top its energy is below zero, so it would form until it had pushed the Fermi level back.", "Only the nearest neighbours are listed, so longer bonds may be left out. HSE06 often makes so wide a gap too narrow, by a few tenths of an eV or, in the widest, by over 2 eV, so levels may lie further from one edge or both than is given, and one just inside the true gap may be missed. The edges' error also passes into the formation energies of charged states, and of those with a shallow or localised carrier.", "The remaining notes are on the crystal's structure and ground state.", "The crystal lies 13 meV per atom above another structure of this formula, a measured one (COD 9015404) in space group Pnma."]}, "run_times": {"this_property": ["Our DFT code, HSE06 single point with band energies (10 atoms, 50 k-points, bands at 2 k-points): 24 s on 16 vCPUs (AMD EPYC).", "Our DFT code, r²SCAN single point with band energies, 2 runs (10 atoms, 196 k-points): 8 s (bands at 4 k-points) and 12 s (bands at 16 k-points) on 4 vCPUs.", "Our DFT code, r²SCAN DFPT Γ-point phonons, permittivity and Born charges with their ground state (10 atoms, 4×4×4 k-mesh, further k-points of its own for the field's response): 13 s on 16 vCPUs (AMD EPYC).", "pydefect, finite-size charge corrections, 15 runs: 2 to 3 s each on 4 vCPUs, summing to 31 s.", "Our DFT code, r²SCAN single point, 5 runs (60 atoms, 1 k-point): from 19 s (charged cell) to 41 s on 4 vCPUs (Intel Xeon), summing to 2.5 min.", "Its runs, timed or not, include those on the perfect crystal, and any on an element, but not those behind its hull of competing phases."]}}